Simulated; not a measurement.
{"formula": "MgTi3Pd12", "space_group": "P4/mmm", "property": "Bader charges", "method": {"name": "r²SCAN, with Bader's analysis of the density", "program": "our DFT code", "known_error": "In our tests on over 100 crystals, our DFT code's and VASP's mean charges of an element differed by 0.01 e in the median, and by about 0.3 e at most, in perchlorates, where our DFT code's match a calculation with all the electrons."}, "notes": ["Sites are numbered by element in the order of the structure's list, and are given only where an element's atoms differ by 0.05 e or more.", "A Bader charge is not an oxidation state: in a salt it's usually smaller, and in an alloy it also counts how the atoms share the space.", "Our own script averages the atoms' charges, and gives any maximum of the density on a bond between two like atoms of a non-metal or metalloid to those atoms.", "Electrons between the atoms, as in an electride, count as an atom's unless the density has a maximum there."], "values": {"mean_charges_e": {"Mg": 1.6, "Ti": 1.59, "Pd": -0.53}, "charges_of_unlike_sites_e": {"Pd1": -0.65, "Pd2": -0.51, "Pd3": -0.49, "Pd4": -0.55, "Pd5": -0.5}, "mean_basin_volumes_Å3": {"Mg": 5.5, "Ti": 9.6, "Pd": 17.0}}, "structure": {"cell": {"a": 3.902, "c": 15.635}, "sites": [["Mg", "1a", 0, 0, 0], ["Ti", "1b", 0, 0, 0.5], ["Ti", "2g", 0, 0, 0.2458], ["Pd", "1c", 0.5, 0.5, 0], ["Pd", "1d", 0.5, 0.5, 0.5], ["Pd", "2h", 0.5, 0.5, 0.2536], ["Pd", "4i", 0, 0.5, 0.1304], ["Pd", "4i", 0, 0.5, 0.377]], "relaxed_in": "r²SCAN", "starting_structure": "a calculated one from the Alexandria database"}, "ground_state": {"method": "r²SCAN", "program": "our DFT code", "energy_above_hull_meV_per_atom": 0, "magnetic_order": "none"}, "run_times": {"this_property": ["Our DFT code, r²SCAN single point with Bader charges (16 atoms, 864 k-points): 28 s on 16 vCPUs (Intel Xeon)."]}}